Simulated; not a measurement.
{"formula": "AcCrPuO6", "space_group": "P-31c", "property": "effective masses", "method": {"name": "r²SCAN without spin–orbit coupling or phonons, as the bare bands' conductivity masses, averaged over each edge's carriers at 300 K", "program": "The DFT code and BoltzTraP2 26.3.1"}, "notes": ["A carrier's mass is the harmonic mean over directions.", "The distance to the next band is the least at one k-point, among the states within 0.1 eV of the edge.", "A density-of-states mass is that of one band with both spins which would hold as many carriers.", "The moments are held in their order, which a real crystal may have lost at 300 K. Another order, even of nearly the same energy, can halve or double a heavy mass.", "In reality an actinide's 5f bands are much changed by spin–orbit coupling and by correlation, which are left out, so the figures for any edge that is made of them are only a rough guide.", "The remaining notes are on the crystal's structure and ground state.", "A partly filled 5f shell has several states in r²SCAN, and a calculation can end in one that is up to 0.1 eV per atom above the lowest, with another gap and another ranking of the magnetic orders.", "r²SCAN puts the filled 5f levels of plutonium too high and the empty ones too low, so the real gap may be much wider than r²SCAN's, as it was by 1.5 to 2 eV in our tests of three dioxides.", "With spin–orbit coupling a gap in r²SCAN is usually too narrow, so it needn't be nearer the real one than the gap without.", "r²SCAN can choose the wrong magnetic order, or give one to a crystal that really has none."], "caution": "Some of these results are doubtful; see the notes after them.", "structure": {"cell": {"a": 5.321, "c": 10.864}, "sites": [["Cr", "2c", "1/3", "2/3", 0.25], ["Ac", "2b", 0, 0, 0], ["Pu", "2d", "2/3", "1/3", 0.25], ["O", "12i", 0.0154, 0.3755, 0.1473]], "relaxed_in": "r²SCAN", "starting_structure": "a calculated one from the Alexandria database"}, "values": {"electron_mass_mₑ": 46, "electron_masses_by_direction_mₑ": {"in the ab plane": 48, "along c": 43}, "electron_density_of_states_mass_mₑ": 24, "effective_density_of_conduction_states_at_300_K_per_cm3": 2.9e+21, "conduction_bottom_at": "M", "distance_to_the_next_conduction_band_of_its_spin_eV": 0.0, "distance_to_the_conduction_bottom_of_the_other_spin_eV": 0.85, "hole_mass_mₑ": 6.7, "hole_masses_by_direction_mₑ": {"in the ab plane": 7.7, "along c": 5.4}, "hole_density_of_states_mass_mₑ": 5.6, "effective_density_of_valence_states_at_300_K_per_cm3": 3.4e+20, "valence_top_at": "Γ", "distance_to_the_next_valence_band_of_its_spin_eV": 0.0, "distance_to_the_valence_top_of_the_other_spin_eV": 1.36}, "ground_state": {"method": "r²SCAN", "program": "dft", "energy_above_hull_meV_per_atom": 164, "magnetic_order": "ferromagnetic", "kind_of_order_is_decided_in_this_method": false}, "notes_on_the_results": {"notes": ["Spin–orbit coupling, which is left out, takes much of r²SCAN's gap, so the real masses may be far from these, and even several times lighter.", "The gap of these bands, 0.52 eV, is well under HSE06's, 1.87, so their edges may be other states than the real ones, or have other shapes.", "The real crystal may be a metal, without these band edges.", "The remaining notes are on the crystal's structure and ground state.", "The ground state's moments on plutonium are the spins alone, without the orbital moments that spin–orbit coupling brings. The real moments on plutonium, and their order, may be quite different, or they may vanish.", "The magnetic order is undecided, since the lowest states are too close to rank with confidence.", "The gap depends on the order: in r²SCAN and on the same k-points, another state, with opposed spins and no net moment, has a gap that is 0.06 eV wider."], "on_the_method": {"known_error": "We have no test on magnets or on bands as narrow as its electrons' and holes', whose masses depend strongly on the functional, and whose real carriers often hop as small polarons."}}, "run_times": {"this_property": ["r²SCAN single point with band energies, 5 runs (18 atoms, 192 k-points, spin-polarised): from 26 s (bands at 79 k-points) to 2.2 min (bands at 320 k-points) on 16 vCPUs, summing to 6.0 min.", "BoltzTraP2, band interpolation and Boltzmann transport (18 atoms, 10 bands, 266 irreducible k-points): 5 s on 4 vCPUs (Intel Xeon).", "Together these used 96 vCPU-minutes."]}}